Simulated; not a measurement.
{"formula": "Ag3InGa2Se6", "space_group": "I-4", "property": "surface energy and band edges", "of": {"face": "(1 0 3)", "terminations": ["3 Ag, with Se at 0.64 Å beneath it as cut", "3 Se, with In2Ga at 0.52 Å beneath it as cut"]}, "method": {"name": "r²SCAN+rVV10 on a slab, with HSE06 for the band edges that are marked so", "program": "dft", "known_error": "In our tests on ten faces, ionisation energies were on average 0.4 eV off in HSE06 and 0.8 in r²SCAN, and up to 1.1 and 1.7 too low (MgO), and seven faces' affinities 0.3 and 0.4 eV off on average, and up to 0.9 and 1.2; the surface energy is untested."}, "notes": ["The cut breaks 7.8 Ag–Se (2.62 to 2.65 Å), 1.7 In–Se (2.59 Å) and 0.9 Ga–Se (2.42 Å) bonds per nm², for the two new faces together.", "The slab's two sides differ, so its energy and stress are their means, and any pair of numbers is in the order of the terminations.", "The slab is bare and stoichiometric. A learned potential (PET-OMat) chose its cut and starting positions, from which r²SCAN+rVV10 relaxed it, with its middle held. A reconstruction may have been missed.", "The remaining notes are on the crystal's structure and ground state.", "r²SCAN+rVV10 puts Cu's and Ag's filled d levels too high, so such a compound's gap is typically 0.6 to 1.1 eV too narrow, and can close."], "caution": "Some of these results are doubtful; see the notes after them.", "values": {"mean_surface_energy_J_per_m2": 0.48, "ionisation_energy_eV": [5.49, 5.68], "electron_affinity_eV": [4.81, 5.0], "ionisation_energy_hse06_eV": [5.81, 6.03], "electron_affinity_hse06_eV": [4.55, 4.76], "mean_tensile_surface_stress_averaged_over_directions_N_per_m": 0.1, "outer_atoms_move_out_from_slab_middle_A": [{"Ag": -0.97}, {"Se": -0.08}]}, "structure": {"cell": {"a": 6.027, "c": 33.686}, "sites": [["Ag", "2a", 0, 0, 0], ["Ag", "2c", 0, 0.5, 0.25], ["Ag", "4e", 0, 0, 0.3364], ["Ag", "4f", 0, 0.5, 0.5798], ["In", "4e", 0, 0, 0.166], ["Ga", "2b", 0, 0, 0.5], ["Ga", "2d", 0, 0.5, 0.75], ["Ga", "4f", 0, 0.5, 0.0804], ["Se", "8g", 0.2189, 0.2512, 0.46], ["Se", "8g", 0.229, 0.2606, 0.1204], ["Se", "8g", 0.2341, 0.2666, 0.7904]], "relaxed_in": "r²SCAN+rVV10", "starting_structure": "a calculated one from the Materials Project", "slab": {"atoms": 72, "thickness_A": 15.9, "surface_cell": {"a": 6.03, "b": 19.35, "gamma": 99.0}}}, "ground_state": {"method": "r²SCAN+rVV10", "program": "dft", "energy_above_hull_meV_per_atom": 1, "magnetic_order": "none"}, "notes_on_the_results": {"notes": ["Relaxing forms new Ag–Ag bonds of 2.86 Å.", "It moves Ag atoms by up to 1.2 Å, so the values are of a face that has rearranged, and may no longer end as it was cut.", "Another cut of this face gives 0.48 J/m², as the mean of its two sides."]}, "run_times": {"this_property": ["The learned potential PET-OMat, first guess at the structure, which DFT may not use (24 atoms): 14 s on 4 vCPUs (AMD EPYC).", "The learned potential PET-OMat, screening and relaxations of candidate slabs, 4 runs: from 55 s (at most 128 atoms, 1 face) to 6.1 min (at most 128 atoms, 12 faces) on 16 vCPUs, summing to 12 min.", "r²SCAN+rVV10 single point, 18 runs (cell with vacuum): from 24 s (48 atoms, 3 k-points) to 11 min (120 atoms, 10 k-points) on 16 vCPUs, summing to 74 min.", "r²SCAN+rVV10 single point, 4 runs: from 1.8 min (24 atoms, 64 k-points) to 6.2 min (48 atoms, 10 k-points, cell with vacuum) on 4 vCPUs, summing to 15 min.", "r²SCAN+rVV10 single point (48 atoms, 10 k-points, cell with vacuum): 5 s on one H100 GPU.", "r²SCAN+rVV10 relaxation in a fixed cell (48 atoms, 8 k-points, cell with vacuum, 5 steps): 90 s on 16 vCPUs (AMD EPYC).", "r²SCAN+rVV10 relaxation in a fixed cell (48 atoms, 8 k-points, cell with vacuum, 5 steps): 6 s on one H100 GPU.", "r²SCAN+rVV10 relaxation in a fixed cell, 8 runs (cell with vacuum): from 3.3 min (72 atoms, 6 k-points, 6 steps) to 14 min (120 atoms, 6 k-points, 6 steps) on 16 vCPUs (Intel Xeon), summing to 59 min.", "r²SCAN+rVV10 single point with band energies, 6 runs: from 38 s (24 atoms, 49 k-points, bands at 1 k-point) to 21 min (120 atoms, 8 k-points, bands at 17 k-points, cell with vacuum) on 16 vCPUs (Intel Xeon), summing to 60 min.", "r²SCAN+rVV10 single point with band energies (24 atoms, 25 k-points, bands at 1 k-point): 45 s on 4 vCPUs (Intel Xeon).", "HSE06 single point (24 atoms, 25 k-points): 70 s on 32 vCPUs (Intel Xeon).", "HSE06 single point, 5 runs (cell with vacuum): from 4.0 min (72 atoms, 2 k-points) to 12 min (72 atoms, 3 k-points) on 16 vCPUs (Intel Xeon), summing to 32 min.", "Together these used 65 vCPU-hours and 11 s of an H100.", "These runs were for 5 cuts of its faces together."]}}